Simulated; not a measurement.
{"formula": "C13H18N4O2S", "space_group": "P-1", "property": "refractive index and optical absorption", "method": {"name": "r²SCAN+rVV10 by independent particles, moved to HSE06's gap, without excitons, local fields, phonons or spin–orbit coupling", "program": "dft", "known_error": "In our tests on three crystals of molecules or rare-gas atoms the refractive index was 6 to 9% too high, partly because their relaxed cells are denser than the measured ones."}, "notes": ["Local fields, which are strong in a molecule or a molecular ion, would lower the index most along its bonds, and can halve the birefringence, though they hardly changed a carbonate's.", "The onsets rest on HSE06's gap, which is too narrow in such crystals, and leave out excitons, which lower a real edge and so take back much of that error, or reverse it. In our two tests, that gap lay 0.3 and 0.4 eV above the measured edge of absorption.", "Coordinates of k are in the reciprocal axes of the conventional cell.", "The remaining notes are on the crystal's structure and ground state.", "In a crystal of molecules, the gap in r²SCAN+rVV10 was typically 35 to 45% narrower than by G₀W₀ in our tests."], "values": {"refractive_index_at_long_wavelengths": 1.73, "electronic_permittivity": 3.01, "refractive_index_at_589_nm": 1.78, "refractive_index_at_589_nm_by_polarisation": {"at 35° from a": 1.69, "at 19° from b": 1.79, "at 5° from c": 1.84}, "birefringence_at_long_wavelengths": 0.138, "birefringence_at_589_nm": 0.152, "abbe_number": 23, "onset_of_direct_absorption_at_1_per_μm_eV": 4.42, "onset_above_band_gap_eV": 0.04, "onset_of_direct_absorption_at_10_per_μm_eV": 4.55, "direct_absorption_at_589_nm_per_μm": 0, "efficiency_of_an_ideal_solar_cell_0.5_μm_thick_by_direct_absorption_percent": 0.0}, "structure": {"cell": {"a": 7.439, "b": 9.208, "c": 11.617, "alpha": 80.27, "beta": 71.31, "gamma": 72.91}, "sites": [["C", "2i", 0.0315, 0.2864, 0.4481], ["C", "2i", 0.0762, 0.3206, 0.5464], ["C", "2i", 0.0662, 0.6668, 0.3414], ["C", "2i", 0.1542, 0.7345, 0.5382], ["C", "2i", 0.1909, 0.7879, 0.64], ["C", "2i", 0.187, 0.9518, 0.6317], ["C", "2i", 0.2396, 0.0378, 0.1277], ["C", "2i", 0.244, 0.4637, 0.8464], ["C", "2i", 0.2476, 0.9262, 0.0515], ["C", "2i", 0.2509, 0.6863, 0.3251], ["C", "2i", 0.2784, 0.4507, 0.0504], ["C", "2i", 0.2947, 0.7213, 0.4239], ["C", "2i", 0.3582, 0.266, 0.3214], ["H", "2i", 0.0296, 0.6449, 0.2638], ["H", "2i", 0.0449, 0.023, 0.623], ["H", "2i", 0.0973, 0.1215, 0.144], ["H", "2i", 0.1556, 0.4023, 0.1022], ["H", "2i", 0.2205, 0.3335, 0.5364], ["H", "2i", 0.2106, 0.5088, 0.6738], ["H", "2i", 0.2131, 0.9799, 0.7115], ["H", "2i", 0.2365, 0.6458, 0.9256], ["H", "2i", 0.2611, 0.9812, 0.2145], ["H", "2i", 0.2897, 0.5325, 0.1036], ["H", "2i", 0.3538, 0.0973, 0.0819], ["H", "2i", 0.2973, 0.9803, 0.5493], ["H", "2i", 0.3669, 0.3789, 0.3326], ["H", "2i", 0.3599, 0.6782, 0.2366], ["H", "2i", 0.4173, 0.1828, 0.3876], ["H", "2i", 0.4132, 0.3587, 0.0337], ["H", "2i", 0.4421, 0.2347, 0.2296], ["H", "2i", 0.4464, 0.2569, 0.6713], ["O", "2i", 0.1603, 0.2657, 0.3355], ["O", "2i", 0.4696, 0.7455, 0.4149], ["N", "2i", 0.2231, 0.5545, 0.7437], ["N", "2i", 0.2178, 0.7047, 0.7365], ["N", "2i", 0.2501, 0.5312, 0.9368], ["N", "2i", 0.2553, 0.836, 0.9909], ["S", "2i", 0.2595, 0.2752, 0.8528]], "relaxed_in": "r²SCAN+rVV10", "starting_structure": "a measured one from the Crystallography Open Database"}, "ground_state": {"method": "r²SCAN+rVV10", "program": "dft", "energy_above_hull_meV_per_atom": 223, "magnetic_order": "none"}, "notes_on_the_results": {"notes": ["Every transition is moved up by 0.85 eV, which makes the least direct gap 4.41 eV, as in HSE06. The band gap in HSE06 is 4.38 eV, and without phonons nothing is absorbed between the two.", "The transition across r²SCAN+rVV10's least direct gap, at the zone-boundary point k = (0.5, 0, 0.5), is forbidden or nearly so: its Kane energy 2|p|²/m is under 0.01 eV. The first transition at that point whose mean Kane energy is 1 eV or more lies 0.29 eV higher.", "Some polarisation reaches 1 per μm at 4.41 eV, and at 4.54 eV all of them do, a spread of 0.13 eV. The first polarisation lies at 32° from a and the last at 41° from b, 81° apart.", "Up to 11 eV, the mean ε₂, smoothed by 0.1 eV, has 6 peaks, of which the lowest in energy and the most prominent are 3.4 at 4.7 eV, 3.0 at 5.3 eV, 3.0 at 5.9 eV and 3.6 at 9.0 eV.", "The remaining notes are on the crystal's structure and ground state.", "Its volume ends 7% smaller than in the measured structure from which it began. The calculation leaves out thermal and zero-point expansion."]}, "run_times": {"this_property": ["HSE06 single point with band energies (76 atoms, 12 k-points, bands at 7 k-points): 89 s on 32 vCPUs (Intel Xeon).", "r²SCAN+rVV10 single point with independent-particle optics (76 atoms, 24 k-points, 12-point k-mesh for the optics, 286 bands, k·p interpolation between the k-points): 89 s on 16 vCPUs (Intel Xeon).", "r²SCAN+rVV10 single point with independent-particle optics (76 atoms, 24 k-points, 1 k-point for the optics, 113 empty bands): 40 s on 16 vCPUs (AMD EPYC).", "Together these used 82 vCPU-minutes."]}}